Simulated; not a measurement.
{"formula": "Ni5Ga2Sb", "space_group": "I4/mmm", "property": "optical response and colour of a metal", "method": {"name": "r²SCAN", "program": "dft", "known_error": "In our tests on 21 metals, its reflectance near 633 nm missed the measured one by 4 percentage points in the median, but by 19 to 28 in copper, TiN and AuAl₂, and in an earlier test by 38 in VN."}, "notes": ["The spectrum is that of independent particles, without local fields or spin–orbit coupling. The free electrons' damping isn't calculated, but taken as 0.1 eV. The transitions between bands are smeared by 0.1 eV, and their lifetimes, which would smooth peaks and dips, are left out.", "A reflectance is a flat surface's at normal incidence, and the colour is that of its mirror reflection in daylight. They and ε are means over polarisations. The film is free-standing and has that mean ε, and the sunlight is AM1.5G. The sphere is far smaller than the wavelength, and a value for a range is a mean over photon energy.", "These are the figures of the magnetic order that is given, and can change much with that order. The plasma energy and colour can be far off if the moments are false.", "The lowest plasmon is taken as the first energy at which ε₁ rises through zero with an ε₂ under 2, or under 5 if that zero is sharp. The strongest peak of energy loss can lie far higher. Over 8 eV ε₁ often grazes zero, so the plasmon can be many eV wide, and another zero could have counted. Its energy hasn't been tested against measurement."], "caution": "The crystal's structure or ground state is in some doubt; see the notes after the results.", "structure": {"cell": {"a": 3.746, "c": 14.005}, "sites": [["Ni", "2a", 0, 0, 0], ["Ni", "8g", 0, 0.5, 0.1317], ["Ga", "4e", 0, 0, 0.2448], ["Sb", "2b", 0, 0, 0.5]], "relaxed_in": "r²SCAN", "starting_structure": "a calculated one from the Alexandria database"}, "values": {"unscreened_plasma_energy_of_free_electrons_eV": 3.98, "least_unscreened_plasma_energy_over_polarisations_eV": 3.36, "polarisation_of_plasmon_and_onset": "across c", "lowest_plasmon_eV": 17.25, "interband_onset_eV": null, "reflectance_percent": {"450 nm": 42, "550 nm": 54, "633 nm": 59, "650 nm": 60}, "permittivity_at_633_nm": {"ε1": -6.8, "ε2": 15}, "interband_ε2": {"0.5 eV": 78, "0.75 eV": 92, "1 eV": 49, "1.25 eV": 29, "1.5 eV": 24, "2 eV": 14, "3 eV": 8.1, "5 eV": 10}, "plasmonic_quality_−ε1/ε2_at_633_nm": 0.47, "colour_CIELAB": {"L*": 78, "a*": 1, "b*": 12, "C*": 12}, "sunlight_absorbed_by_an_opaque_piece_percent": 38, "daylight_through_a_10_nm_film_percent": 34, "width_of_hyperbolic_range_eV": 0.0, "absorption_of_a_small_sphere_in_water_um2_per_um3": {"400 to 700 nm": 23, "700 to 1350 nm": 4.9}, "mean_interband_ε2_from_800_to_2500_nm": 56}, "ground_state": {"method": "r²SCAN", "program": "dft", "energy_above_hull_meV_per_atom": 93, "magnetic_order": "ferromagnetic", "kind_of_order_is_decided_in_this_method": false}, "notes_on_the_results": {"notes": ["The free electrons' plasma energy is 3.98 eV (4.3 across c and 3.4 along c). The plasmon is given for light polarised across c, where the crystal conducts best. That polarisation's ε₁ first rises through zero at 2.64 eV, but with an ε₂ of 9.2 that is too damped to count as a plasmon. The lowest zero that is sharp, or has little loss, is the plasmon at 17.25 eV.", "Up to 8 eV, the mean ε₂ of the transitions between bands has local peaks of 98 at 0.7 eV and 12 at 4.6 eV. For light polarised across c, the ε₂ of the transitions between bands is already over 1 at 0.3 eV, the lowest energy that is looked at, so no onset is given. A clear window, in which it stays under 1 just above the plasmon, is looked for only where the plasmon lies under 5 eV.", "At 633 nm, by axis, ε is −4.7 + 14i across c and −11 + 16i along c. Depending on the polarisation, it reflects 56% across c and 67% along c, a contrast of 11 points.", "Between 0.5 and 5 eV, a small sphere of it in water absorbs with its most prominent peak at 2.88 eV, where its cross-section for each volume is 30 μm² per μm³ and ε is −1.2 + 9.5i for the polarisation that absorbs most. By 5 eV that cross-section has risen further, to 43. The sphere's plasmon needs ε₁ near −3.5 and a small ε₂.", "From 4.94 eV to 5.68 eV, ε₁ is negative for one polarisation and positive for another, and that is the widest of several such stretches. But to count as hyperbolic it has to be larger in size than ε₂ in both, and no such range is 0.05 eV wide. Within that stretch it comes nearest at 5.59 eV, where ε is 1.1 + 13i across c and −0.86 + 10i along c.", "The remaining notes are on the crystal's structure and ground state.", "The magnetic order is undecided, since the lowest states are too close to rank with confidence. DFT often gives a metal weak moments that the real one lacks, so this one's may not be real."]}, "run_times": {"this_property": ["r²SCAN single point with independent-particle optics (8 atoms, 1,125 k-points, 125 bands, k·p interpolation between the k-points, spin-polarised): 3.1 min on 4 vCPUs (AMD EPYC)."]}}